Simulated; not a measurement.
{"formula": "CeAl2", "space_group": "Fd-3m", "property": "a calculation that gave no result", "of": "the elastic constants, and the bulk, shear and Young's moduli, in HSE06", "method": {"name": "small strains in HSE06, starting from the crystal as relaxed in HSE06+D3", "program": "dft", "in_general": "The crystal is relaxed in HSE06, with D3 dispersion if its ground state is in HSE06+D3 or has layers, chains or molecules, and strained slightly along each independent direction, in its magnetic order. Each cell's atoms are relaxed on a coarse k-mesh, and r²SCAN's change of stress on a fine one corrects for that, except in magnetic, correlated or nearly gapless insulators. The moduli are Hill's means at 0 K. The DFT code relaxes the crystal and each strained cell's atoms, and gives the stresses. Our own scripts combine them and fit the constants."}, "notes": ["Its times may leave out other runs that it had begun."], "structure": {"origin_choice": 2, "cell": {"a": 7.93}, "sites": [["Ce", "8a", 0.125, 0.125, 0.125], ["Al", "16d", 0.5, 0.5, 0.5]], "relaxed_in": "HSE06+D3", "starting_structure": "a measured one from the Crystallography Open Database"}, "notes_on_the_results": {"notes": ["The electrons did not reach self-consistency."]}, "run_times": {"this_calculation": ["r²SCAN+rVV10 relaxation in a fixed cell for the elastic constants, 7 runs (24 atoms, 400 k-points, spin-polarised): from 7.2 min to 24 min (both of those: 4 steps) on 16 vCPUs, summing to 91 min.", "r²SCAN+rVV10 relaxation in a fixed cell for the elastic constants, with its SCF unconverged, 5 runs (24 atoms, 400 k-points, spin-polarised): 6.6 to 18 min each on 16 vCPUs, summing to 59 min.", "HSE06+D3 relaxation in a fixed cell for the elastic constants, 7 runs (24 atoms, 12 k-points, spin-polarised): from 16 min (3 steps) to 77 min (5 steps) on 16 vCPUs (Intel Xeon), summing to 4.9 h.", "r²SCAN+rVV10 single point for the elastic constants, 7 runs (24 atoms, 12 k-points, spin-polarised): 2.0 to 4.6 min each on 4 vCPUs, summing to 22 min.", "r²SCAN+rVV10 single point for the elastic constants, 2 runs (24 atoms, 400 k-points, spin-polarised): 2.6 to 3.0 min each on 16 vCPUs (AMD EPYC).", "r²SCAN+rVV10 single point for the elastic constants, with its SCF unconverged, 3 runs (24 atoms, 400 k-points, spin-polarised): 5.8 to 18 min each on 16 vCPUs, summing to 34 min.", "Together these used 130 vCPU-hours."]}}